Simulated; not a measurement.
{"formula": "SmCrGe3", "space_group": "P6_3/mmc", "property": "surface energy and work function", "of": {"face": "(1 0 -1 1)", "termination": "half a plane of Cr, with Sm at 0.32 Å beneath it as cut"}, "method": {"name": "r²SCAN on a slab", "program": "our DFT code", "known_error": "In our r²SCAN tests on four faces of Fe and Ni, work functions were 0.25 to 1.0 eV too low, and Fe's mean surface energy matched measurement; other magnets' are untested."}, "notes": ["The slab was started in the crystal's magnetic order, and no other was tried at the face.", "The surface stress is rough: in our test on one face of a metal, it went from 0.8 to 1.9 N/m with the mesh and the thickness.", "The moments are sizes, for each element's outermost atoms, however deep those lie. Each is within a sphere whose radius is about 0.4 of its atom's shortest bond, so a change in that bond at the face changes the value by that alone.", "The cut leaves half of one plane on each side, and a face that ends in a whole plane can have very different values.", "The cut breaks 20.8 Sm–Ge (3.07 to 3.26 Å), 10.4 Cr–Ge (2.53 Å) and 2.1 Cr–Cr (2.90 to 2.93 Å) bonds per nm², for the two new faces together.", "The slab is bare and stoichiometric. A learned potential (PET-OMat) chose its cut and starting positions, from which r²SCAN relaxed it. A reconstruction may have been missed, and no other thickness was tried.", "The remaining notes are on the crystal's structure and ground state.", "Sm is calculated as trivalent, with its 4f electrons held in the core, so their moment and levels are left out. Its PAW file is pslibrary's, regenerated with an added f projector that was set by agreement with VASP.", "r²SCAN puts the magnetic metals Cr, Fe and Co too low in energy beside many of their compounds, so one that has been made can seem unstable, most of all where that element is among its competing phases.", "r²SCAN can give a metal moments that are too large, or that the real one lacks, and can choose the wrong order."], "caution": "Some of these results are doubtful; see the notes after them.", "values": {"surface_energy_J_per_m2": 1.02, "work_function_eV": 3.5, "tensile_surface_stress_averaged_over_directions_N_per_m": 0.7, "outer_atoms_move_out_from_slab_middle_A": {"Cr": -0.26}, "moment_within_spheres_of_topmost_atoms_μB": {"Cr": 3.6}, "their_moment_within_spheres_in_the_crystal_μB": {"Cr": 2.65}}, "structure": {"cell": {"a": 6.114, "c": 5.832}, "sites": [["Sm", "2c", "1/3", "2/3", 0.25], ["Cr", "2a", 0, 0, 0], ["Ge", "6h", 0.8045, 0.609, 0.25]], "relaxed_in": "r²SCAN", "starting_structure": "a calculated one from the Materials Project", "slab": {"atoms": 60, "thickness_A": 11.8, "surface_cell": {"a": 6.11, "b": 15.75, "gamma": 90.0}}}, "ground_state": {"method": "r²SCAN", "program": "our DFT code", "energy_above_hull_meV_per_atom": 60, "magnetic_order_without_4f_moments": "antiferromagnetic"}, "notes_on_the_results": {"notes": ["Those differ slightly, which adds to the error of any difference between the runs, and can by itself fail a check.", "Another cut of this face gives 1.04 J/m², as the mean of its two sides."]}, "run_times": {"this_property": ["The learned potential PET-OMat, first guess at the structure, which DFT may not use (20 atoms): 6 s on 4 vCPUs (AMD EPYC).", "The learned potential PET-OMat, screening and relaxations of candidate slabs, 4 runs: from 24 s (at most 96 atoms, 1 face) to 2.3 min (at most 96 atoms, 6 faces) on 16 vCPUs, summing to 4.5 min.", "Our DFT code, r²SCAN relaxation in a fixed cell, 4 runs (spin-polarised, cell with vacuum): from 42 s (20 atoms, 36 k-points, 5 steps) to 11 min (60 atoms, 18 k-points, 9 steps) on 16 vCPUs (Intel Xeon), summing to 25 min.", "Our DFT code, r²SCAN single point, 9 runs (spin-polarised): from 49 s (20 atoms, 81 k-points, cell with vacuum) to 11 min (60 atoms, 36 k-points, cell with vacuum) on 16 vCPUs (Intel Xeon), summing to 50 min.", "Our DFT code, r²SCAN relaxation in a fixed cell (40 atoms, 24 k-points, spin-polarised, cell with vacuum, 7 steps): 24 min on 16 vCPUs (AMD EPYC).", "Together these used 28 vCPU-hours.", "These runs were for 5 cuts of its faces together."]}}